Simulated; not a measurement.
{"formula": "Ba2PtGa7", "space_group": "P-4m2", "property": "relaxed structure and formation energy", "method": {"name": "r²SCAN", "program": "dft", "known_error": "On alloys and other crystals with few anions or none in our tests, it missed measured formation enthalpies by 0.05 eV per atom and volumes by 1.5% on average. Its competing phases and elements may have used any of our builds. Put on one zero, their energies agreed within 0.13 meV per atom in nine of ten, but about one magnetic run in fifty ended in another state."}, "notes": ["A learned potential took the relaxation's first steps, and DFT finished it. No distortion of lower symmetry was looked for, except any that an order of spins or orbitals brings, so the crystal may be unstable against one.", "The values with spin–orbit coupling rest on a further run, with no atom moved. All the others leave it out.", "The hull is built from a list of measured and predicted phases of these elements, in the same method. Most of those were relaxed by a learned potential and then loosely by DFT, which in a few left the potential's cell as it was.", "In our tests the cohesive energies of 22 transition metals missed by 0.4 eV per atom on average, and a compound carries its elements' errors in proportion.", "The states at the Fermi level are averaged over about 0.1 eV.", "A label such as Ga1 counts that element's sites, in the structure's order.", "The formation energy is relative to bcc Ba, fcc Pt and α-Ga.", "Our list of phases has no other structure of this formula, so none was compared."], "structure": {"cell": {"a": 4.53, "c": 10.726}, "sites": [["Ba", "2g", 0, 0.5, 0.2473], ["Pt", "1a", 0, 0, 0], ["Ga", "1b", 0.5, 0.5, 0], ["Ga", "1c", 0.5, 0.5, 0.5], ["Ga", "1d", 0, 0, 0.5], ["Ga", "2g", 0, 0.5, 0.6312], ["Ga", "2g", 0, 0.5, 0.8824]], "relaxed_in": "r²SCAN", "before_relaxation": {"source": "a calculated one from the Alexandria database", "space_group": "P-4m2", "cell": {"a": 4.576, "c": 10.857}, "sites": [["Ba", "2g", 0, 0.5, 0.2469], ["Pt", "1a", 0, 0, 0], ["Ga", "1b", 0.5, 0.5, 0], ["Ga", "1c", 0.5, 0.5, 0.5], ["Ga", "1d", 0, 0, 0.5], ["Ga", "2g", 0, 0.5, 0.6321], ["Ga", "2g", 0, 0.5, 0.8817]]}}, "values": {"formation_energy_eV_per_atom": -0.569, "energy_above_hull_meV_per_atom": 43, "cohesive_energy_eV_per_atom": 3.53, "band_gap_eV": 0.0, "states_at_fermi_level_per_eV_per_atom": 0.44, "unenhanced_sommerfeld_coefficient_mJ_per_K2_per_mol_of_atoms": 1.03, "density_g_per_cm3": 7.22, "volume_Å3_per_atom": 22.01, "magnetic_order": "none", "formation_energy_with_spin_orbit_eV_per_atom": -0.561, "band_gap_with_spin_orbit_eV": 0.0, "states_at_fermi_level_with_spin_orbit_per_eV_per_atom": 0.44, "dimensions_of_bonding": 3, "is_polar": false, "nearest_neighbours_Å": {"Ga–Ga": 2.59, "Pt–Ga": 2.59, "Ba–Ga": 3.46}, "neighbours": {"Ba": "14 Ga (4 at 3.46, 6 at 3.49 and 4 at 3.53 Å) and 2 Pt at 3.49 Å", "Pt": "8 Ga (4 at 2.59 and 4 at 3.20 Å) and 4 Ba at 3.49 Å", "Ga1": "4 Ga at 2.59 Å, 4 Pt at 3.20 Å and 4 Ba at 3.49 Å", "Ga2 and Ga3": "8 Ga (4 at 2.67 and 4 at 3.20 Å) and 4 Ba at 3.53 Å [distorted cuboctahedron]", "Ga4": "5 Ga (4 at 2.67 and 1 at 2.70 Å) and 4 Ba at 3.46 Å", "Ga5": "2 Pt at 2.59 Å, 3 Ga (2 at 2.59 and 1 at 2.70 Å) and 4 Ba at 3.49 Å"}, "lowest_mixture_of_other_formulas": [{"formula": "BaGa4", "space_group": "I4/mmm", "share_of_atoms": 0.75, "formation_energy_eV_per_atom": -0.509, "structure_is_from": "the Materials Project"}, {"formula": "BaPt2Ga2", "space_group": "P2_1/c", "share_of_atoms": 0.25, "formation_energy_eV_per_atom": -0.92, "structure_is_from": "the Materials Project"}], "energy_above_that_mixture_meV_per_atom": 43}, "notes_on_the_results": {"notes": ["No moments survive from a start with parallel spins."]}, "run_times": {"relaxation_and_ground_state": ["The learned potential PET-MAD, first guess at the structure, which DFT may not use (10 atoms): 15 s on 4 vCPUs (AMD EPYC).", "r²SCAN single point, 4 runs (10 atoms): from 13 s (144 k-points, light settings) to 36 s (384 k-points) on 4 vCPUs (Intel Xeon), summing to 97 s.", "r²SCAN relaxation (10 atoms, 192 k-points, 5 steps): 13 s on 16 vCPUs (AMD EPYC).", "r²SCAN single point with band energies (10 atoms, 196 k-points, bands at 121 k-points): 17 s on 16 vCPUs (AMD EPYC).", "r²SCAN single point with density of states (10 atoms, 147 k-points, 1,176-point k-mesh for the density of states): 16 s on 16 vCPUs (AMD EPYC).", "r²SCAN+SOC single point with density of states (10 atoms, 147 k-points, 1,176-point k-mesh for the density of states): 35 s on 16 vCPUs (AMD EPYC).", "Together these used 29 vCPU-minutes."]}}